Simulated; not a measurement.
{"formula": "KGeBr3", "space_group": "P2_1/m", "property": "spin–orbit splittings at the band edges", "method": {"name": "r²SCAN with spin–orbit coupling", "program": "dft", "known_error": "In our tests on 11 semiconductors with no atom heavier than tellurium, r²SCAN's split-off energies were typically 5% under the measured ones (in Carrier and Wei, arXiv:cond-mat/0403409), while its gaps are usually too narrow, and its spin splittings have had only one test against measurement (Sakano et al., arXiv:1205.3005)."}, "notes": ["The bands, and so the gap, were made self-consistent with spin–orbit coupling, with no atom moved.", "The crystal has an inversion, which with time reversal keeps every level twofold, so no band's spins are split.", "Coordinates of k are in the reciprocal axes of the conventional cell.", "The remaining notes are on the crystal's structure and ground state.", "The gap of a halide in r²SCAN+rVV10 is typically 25 to 35% too narrow, by our tests."], "structure": {"cell": {"a": 5.921, "b": 7.289, "c": 7.709, "beta": 105.79}, "sites": [["K", "2e", 0.1814, 0.25, 0.2981], ["Ge", "2e", 0.4328, 0.25, 0.8958], ["Br", "2e", 0.8451, 0.25, 0.8747], ["Br", "4f", 0.3074, 0.5042, 0.6749]], "relaxed_in": "r²SCAN+rVV10", "starting_structure": "a calculated one from the Materials Project"}, "values": {"r²SCAN_gap_without_the_coupling_eV": 3.31, "r²SCAN_gap_with_the_coupling_eV": 3.28, "valence_top_at": "near k = (0.5, 0.25, −0.33)", "conduction_bottom_at": "zone-boundary point k = (0.5, 0, 0)", "valence_spin_splitting_meV": 0, "valence_spin_splitting_coefficient_α_eV_Å": 0, "conduction_spin_splitting_meV": 0, "conduction_spin_splitting_coefficient_α_eV_Å": 0}, "ground_state": {"method": "r²SCAN+rVV10", "program": "dft", "energy_above_hull_meV_per_atom": 0, "magnetic_order": "none"}, "notes_on_the_results": {"notes": ["Without the coupling, neither edge is a threefold level that lies clear of the other bands, so no split-off energy is given."]}, "run_times": {"this_property": ["r²SCAN single point, 2 runs (10 atoms): 11 s (36 k-points) and 18 s (120 k-points) on 4 vCPUs (Intel Xeon).", "r²SCAN single point with band energies (10 atoms, 36 k-points, bands at 77 k-points): 14 s on 16 vCPUs (Intel Xeon).", "r²SCAN single point with band energies, 2 runs (10 atoms, 36 k-points): 14 s (bands at 31 k-points) and 14 s (bands at 25 k-points) on 4 vCPUs (Intel Xeon).", "r²SCAN+SOC single point with band energies (10 atoms, 36 k-points, with a search for the band edges over many further k-points): 16 s on 16 vCPUs (Intel Xeon).", "Together these used 12 vCPU-minutes."]}}